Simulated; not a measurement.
{"formula": "PbU2S5", "space_group": "P2_1/c", "property": "electric field gradients and quadrupole couplings", "method": {"name": "r²SCAN", "program": "dft", "known_error": "In our tests on 74 crystals, none a known magnet or with a U, 83 quadrupole couplings lay typically 10% from the measured ones, but small ones can be far off, and in four salts with nearly degenerate d orbitals Fe's Mössbauer splittings were mostly 1.6 to 3 times too large."}, "notes": ["The gradients are for atoms at rest. Vzz is the tensor's principal value of largest size. A coupling is the size of eQVzz/h, for the isotope's tabulated quadrupole moment Q (Stone, IAEA, INDC(NDS)-0833, 2021). A site's number counts its element's sites in the structure's order.", "Spin–orbit coupling is left out, which can move the gradients at and beside Pb and U. In our tests it moved some heavy elements' by next to nothing, and Bi's in Bi₂Se₃ by over half.", "We haven't compared a gradient at Pb with measurement, so the known error doesn't cover it.", "The gradients are those of the magnetic state, whose order, uneven filling of the orbitals or slight distortion can give a site a gradient or an asymmetry that the structure's symmetry forbids. Where it makes a site's atoms differ, the largest is given. An NQR line leaves out the hyperfine field of that order, which would split it.", "The remaining notes are on the crystal's structure and ground state.", "A partly filled 5f shell has several states in r²SCAN, and a calculation can end in one that is up to 0.1 eV per atom above the lowest, with another gap and another ranking of the magnetic orders.", "The ground state's moments on uranium are the spins alone, without the orbital moments that spin–orbit coupling brings. The real moments on uranium, and their order, may be quite different, or they may vanish.", "r²SCAN puts the filled 5f levels of uranium too high and the empty ones too low, so the real gap may be much wider than r²SCAN's.", "r²SCAN can choose the wrong magnetic order, or give one to a crystal that really has none."], "caution": "Some of these results are doubtful; see the notes after them.", "structure": {"cell": {"a": 8.318, "b": 7.587, "c": 11.813, "beta": 90.25}, "sites": [["Pb", "4e", 0.0242, 0.0052, 0.3194], ["U", "4e", 0.2546, 0.5757, 0.5064], ["U", "4e", 0.4973, 0.0174, 0.6789], ["S", "4e", 0.036, 0.1566, 0.912], ["S", "4e", 0.2728, 0.6966, 0.2824], ["S", "4e", 0.2787, 0.1588, 0.1861], ["S", "4e", 0.2853, 0.5448, 0.9995], ["S", "4e", 0.4548, 0.1588, 0.9007]], "relaxed_in": "r²SCAN", "starting_structure": "a calculated one from the Materials Project"}, "values": {"sites": {"Pb": {"Vzz_1e21_V_per_m2": -18.5, "asymmetry": 0.5}, "U1": {"Vzz_1e21_V_per_m2": null}, "U2": {"Vzz_1e21_V_per_m2": null}, "S1": {"Vzz_1e21_V_per_m2": -3.55, "asymmetry": 0.53, "Vzz_axis": "at 15° to its shortest bond (to U)", "isotope": "33S", "quadrupole_coupling_size_MHz": 5.96, "highest_NQR_line_MHz": 3.11}, "S2": {"Vzz_1e21_V_per_m2": 2.41, "asymmetry": 0.4, "Vzz_axis": "at 68° to its shortest bond (to U)", "isotope": "33S", "quadrupole_coupling_size_MHz": 4.05, "highest_NQR_line_MHz": 2.08}, "S3": {"Vzz_1e21_V_per_m2": 4.26, "asymmetry": 0.27, "Vzz_axis": "towards a neighbouring Pb", "isotope": "33S", "quadrupole_coupling_size_MHz": 7.15, "highest_NQR_line_MHz": 3.62}, "S4": {"Vzz_1e21_V_per_m2": -2.04, "asymmetry": 0.74, "Vzz_axis": "towards a neighbouring U", "isotope": "33S", "quadrupole_coupling_size_MHz": 3.42, "highest_NQR_line_MHz": 1.86}, "S5": {"Vzz_1e21_V_per_m2": -1.45, "asymmetry": 0.89, "Vzz_axis": "at 20° to its shortest bond (to U)", "isotope": "33S", "quadrupole_coupling_size_MHz": 2.44, "highest_NQR_line_MHz": 1.37}}}, "ground_state": {"method": "r²SCAN", "program": "dft", "energy_above_hull_meV_per_atom": 0, "magnetic_order": "ferromagnetic"}, "notes_on_the_results": {"notes": ["In 10²¹ V/m², Vzz comes out as +10.9 (asymmetry 0.38) at U1 and −16.5 (asymmetry 0.83) at U2. That isn't given as a value, since the f shell may be partly filled, and this calculation can't be relied on for which of its orbitals are filled.", "By Löwdin's projections, S1's p orbital along the axis of Vzz holds 1.55 electrons, and the two across it 1.51 each on average; S2's p orbital along the axis of Vzz holds 1.51 electrons, and the two across it 1.53 each on average; S3's p orbital along the axis of Vzz holds 1.48 electrons, and the two across it 1.55 each on average. These counts move charge from anions to cations, so they compare only between sites with like neighbours, and to about 0.03 electron. In our tests an imbalance of under 0.2 electron followed the gradient poorly.", "Where the asymmetry is near 1, Vzz's sign and axis say little.", "The remaining notes are on the crystal's structure and ground state.", "The ground state's band edges weren't searched for again with spin–orbit coupling, so its gap with that may be too wide."]}, "run_times": {"this_property": ["r²SCAN single point with electric field gradients (32 atoms, 60 k-points, spin-polarised): 18 min on 16 vCPUs (AMD EPYC).", "r²SCAN single point (32 atoms, 60 k-points, spin-polarised): 16 min on 16 vCPUs (AMD EPYC).", "Together these used 8.9 vCPU-hours."]}}